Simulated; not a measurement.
{"formula": "La2Pd5Au12", "space_group": "R-3m", "property": "Bader charges", "method": {"name": "r²SCAN, with Bader's analysis of the density", "program": "our DFT code", "known_error": "In our tests on over 100 crystals, our DFT code's and VASP's mean charges of an element differed by 0.01 e in the median, and by about 0.3 e at most, in perchlorates, where our DFT code's match a calculation with all the electrons."}, "notes": ["A Bader charge is not an oxidation state: in a salt it's usually smaller, and in an alloy it also counts how the atoms share the space.", "Our own script averages the atoms' charges, and gives any maximum of the density on a bond between two like atoms of a non-metal or metalloid to those atoms.", "Electrons between the atoms, as in an electride, count as an atom's unless the density has a maximum there.", "The values leave out spin–orbit coupling."], "values": {"mean_charges_e": {"La": 1.8, "Pd": -0.09, "Au": -0.27}, "mean_basin_volumes_Å3": {"La": 21.5, "Pd": 16.2, "Au": 19.8}}, "structure": {"cell": {"a": 9.497, "c": 13.869}, "sites": [["La", "6c", 0, 0, 0.3167], ["Pd", "6c", 0, 0, 0.1029], ["Pd", "9d", 0.5, 0, 0.5], ["Au", "18f", 0.3005, 0, 0], ["Au", "18h", 0.1653, 0.8347, 0.485]], "relaxed_in": "r²SCAN", "starting_structure": "a calculated one from the Alexandria database"}, "ground_state": {"method": "r²SCAN", "program": "our DFT code", "energy_above_hull_meV_per_atom": 30, "magnetic_order": "none"}, "run_times": {"this_property": ["Our DFT code, r²SCAN single point with Bader charges (19 atoms, 7×7×7 k-mesh): 31 s on 16 vCPUs (Intel Xeon)."]}}